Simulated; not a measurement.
{"formula": "Y3ScSb2", "space_group": "Ibam", "property": "a calculation that gave no result", "of": {"calculation": "magnetocrystalline anisotropy", "settings": {"functional": "r2SCAN", "self-consistent": false}}, "method": {"name": "magnetocrystalline anisotropy, for the crystal as relaxed in r²SCAN+rVV10", "program": "dft"}, "caution": "The crystal's structure or ground state is in some doubt; see the notes after the results.", "structure": {"cell": {"a": 6.209, "b": 16.628, "c": 6.217}, "sites": [["Y", "4a", 0, 0, 0.25], ["Y", "8j", 0.2497, 0.1756, 0], ["Sc", "4b", 0.5, 0, 0.25], ["Sb", "8j", 0.2442, 0.3635, 0]], "relaxed_in": "r²SCAN+rVV10", "starting_structure": "a calculated one from the Alexandria database"}, "ground_state": {"method": "r²SCAN+rVV10", "program": "dft", "energy_above_hull_meV_per_atom": 13, "magnetic_order": "ferromagnetic", "kind_of_order_is_decided_in_this_method": false}, "notes_on_the_results": {"notes": ["The anisotropy is not settled, since the spins' response to spin–orbit coupling could not be solved.", "The remaining notes are on the crystal's structure and ground state.", "The magnetic order is undecided, since the lowest states are too close to rank with confidence. DFT often gives a metal weak moments that the real one lacks, so this one's may not be real."]}, "run_times": {"this_calculation": ["r²SCAN single point with force-theorem magnetic anisotropy, stopped by an error (12 atoms, 144 k-points, spin-polarised): 60 s on 16 vCPUs (AMD EPYC)."]}}